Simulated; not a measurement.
{"formula": "Rb2TeI6", "space_group": "Fm-3m", "property": "relaxed structure and ground state", "method": {"name": "vdW-DF2", "program": "VASP 6.6.1", "in_general": "The crystal is relaxed with density functional theory in VASP, a plane-wave PAW code, using vdW-DF2, a nonlocal van der Waals functional, with spin. DFT starts from a learned potential's guess (PET-MAD or PET-OMat) where that lies near the starting structure, and from the starting structure too where the guess goes far. A few collinear magnetic orders are tried wherever a moment survives, and the relaxation keeps the starting symmetry unless such an order lowers it. All this is at 0 K, for perfectly ordered crystals, without zero-point energy, spin–orbit coupling or a Hubbard U. VASP gives the energies, forces and stresses, and our own optimiser moves the atoms and the cell, with the stress corrected for the finite cutoff.", "caveats": ["Spin–orbit coupling, which is left out, may narrow this gap. In our tests on 207 iodides, pooled over methods from PBE and r²SCAN to hybrids and G₀W₀, it took 0.2 eV off the gap in the median, and up to 0.5."]}, "structure": {"cell": {"a": 12.018}, "sites": [["Rb", "8c", 0.25, 0.25, 0.25], ["Te", "4a", 0, 0, 0], ["I", "24e", 0.254, 0, 0]], "relaxed_in": "vdW-DF2", "starting_structure": "a calculated one from the Materials Cloud three-dimensional crystals database, as copied in the data set Massive Atomic Diversity", "before_relaxation": {"space_group": "Fm-3m", "cell": {"a": 11.494}, "sites": [["Rb", "8c", 0.25, 0.25, 0.25], ["Te", "4a", 0, 0, 0], ["I", "24e", 0.2546, 0, 0]]}}, "values": {"volume_Å3_per_atom": 48.22, "density_g_per_cm3": 4.06, "formation_energy_eV_per_atom": -0.796, "band_gap_eV": 0.95, "least_direct_gap_eV": 1.28, "magnetic_order": "none"}, "notes_on_the_results": {"notes": ["Relaxed Rb₂TeI₆: space group Fm-3m, 9 atoms in the primitive cell, 48.22 Å³ per atom, 4.06 g/cm³", "Neighbours: Rb has 12 I at 4.25 Å [RbI₁₂ cuboctahedron]. Te has 6 I at 3.05 Å [TeI₆ octahedron]. I has 1 Te at 3.05 Å and 4 Rb at 4.25 Å.", "Formation energy: −0.796 eV per atom, from bcc Rb (space group Im-3m), trigonal Te (space group P3_121) and solid I₂ (space group Cmce).", "Magnetism: no moments survive from a start with parallel spins.", "Band gap (vdW-DF2): 0.95 eV, indirect, from Γ to L. The least direct gap is 1.28 eV, at L. Spin–orbit coupling, which is left out, may narrow this gap. In our tests on 207 iodides, pooled over methods from PBE and r²SCAN to hybrids and G₀W₀, it took 0.2 eV off the gap in the median, and up to 0.5."]}, "run_times": {"this_calculation": ["VASP, vdW-DF2 single point (9 atoms, 16 k-points, spin-polarised, light settings): 58 s on 16 vCPUs (AMD EPYC).", "The learned potential PET-OMat, finite-difference Hessian to precondition DFT's relaxation, 2 runs (9 atoms): 10 to 11 s each on 4 vCPUs (AMD EPYC).", "VASP, vdW-DF2 relaxation, 2 runs (9 atoms): 2.6 min (16 k-points, 4 steps) and 3.1 min (4×4×4 k-mesh, 3 steps) on 16 vCPUs (AMD EPYC).", "VASP, vdW-DF2 single point with band energies (9 atoms, 4×4×4 k-mesh, bands at 52 k-points): 2.8 min on 16 vCPUs (AMD EPYC).", "Together these used 2.5 vCPU-hours."]}}